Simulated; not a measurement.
{"reaction": "Ti(NMe2)2(OiPr)2 → Ti(NMe2)(OiPr)2 + NMe2", "what": "Loss of NMe2 from bis(dimethylamido)diisopropoxotitanium as a radical, in the gas", "ligands": {"NMe2": "dimethylamido", "OiPr": "isopropoxo"}, "about": "Each species is calculated as one uncharged molecule in vacuum, in its lowest form found, whatever its form in a real solid, liquid or vapour. Molecules are chosen to fill series, and some have never been made.", "series": ["Loss of NMe2 from M(NMe2)2(OiPr)2 as a radical, in the gas", "Loss of NMe2 from Ti(NMe2)2Z2 as a radical, in the gas", "Loss of NMe2 from Ti(NMe2)ₙ(OiPr)₄₋ₙ as a radical, in the gas"], "method": {"program": "The DFT code, in Gaussian basis sets, with all electrons and scalar relativity (X2C).", "structures": "Shapes, conformers and spins were searched with the learned potential OrbMol-v2. The lowest few of each spin were then relaxed in PBE0-D3(BJ), which also gave the harmonic vibrations. That used x2c-TZVPPall on C and H, and the energies' basis on other atoms.", "energies": "Single points on those structures, each with a search for lower electronic states, in x2c-TZVPPall (quadruple zeta from K on) with added diffuse functions, and with no counterpoise correction. Open shells are unrestricted, and so is a singlet where that lowers it. Each species has the spin that is lowest in ωB97M-V, which is the main method. ωB97M(2) is a double hybrid. Its second-order term can fail badly for a partly filled d shell, above all in the first row.", "CCSD(T)": "On restricted Hartree–Fock orbitals, in x2c-TZVPPall, plus MP2's change on going to x2c-QZVPPall with added diffuse functions. Hf to Hg instead have cc-pwCVTZ-PP and cc-pwCVQZ-PP, with core potentials. The valence is correlated, with any shells just under it, and the rest is frozen. It isn't extrapolated to a complete basis.", "thermal_terms": "An ideal gas at 1 bar, of rigid rotors with PBE0-D3(BJ)'s unscaled harmonic vibrations. The entropy of modes under about 100 cm⁻¹ is damped by Grimme's formula. Only one conformer counts, so entropies and free energies of floppy molecules are rough. All the methods share these terms, and the spin–orbit shift.", "charges_and_bond_orders": "Intrinsic charges and spin populations come from the DFT code's own form of intrinsic atomic orbitals, and bond orders are Wiberg–Mayer indices in similar orbitals.", "spin_orbit_coupling": "Only degenerate radicals' first-order lowering is counted, from their PBE0 orbitals, or for a free atom from the DFT code's built-in PBE atom."}, "check_against_measurements": "This reaction counts as unchecked, as the check had too few cases like it. On 30 measured transition metals' bond enthalpies (nearly all to F, Cl or methyl, and none of them to Zr or Hf), ωB97M-V is off by a mean of 18 kJ/mol (4.8%), and passes the marks that were set beforehand.", "check_of_the_search": "Of 139 random reactions that were searched again, with 2.5 times the effort and other random starts, 0 of 263 species and 2 of 32 saddles came out over 4 kJ/mol lower. The largest fall in a barrier was 41 kJ/mol (13%). The reaction enthalpies moved by a mean of 0.1 kJ/mol (0.04%). That leaves out 1 whose repeat hadn't ended.", "doubts": ["Some of these results are doubtful; see the notes after them."], "products_less_reactants": {"enthalpy_at_298_K_kJ_per_mol": {"ωB97M-V": 291.3, "PBE0-D3(BJ)": 292.2, "r²SCAN-D4": 302.1, "ωB97M(2)": 312.4, "CCSD(T)": 320.6}, "agreement": "The 5 values agree on its sign. They span 29 kJ/mol, or 10% of ωB97M-V's.", "its_parts_kJ_per_mol": {"ωB97M-V electronic energy": 301.9, "spin–orbit shift": 0.0, "PBE0-D3(BJ) zero-point energy": -12.6, "heating to 298 K": 2.0}, "PBE0-D3(BJ)_entropy_at_298_K_J_per_mol_K": 201, "ωB97M-V_Gibbs_energy_at_1_bar_kJ_per_mol": {"298 K": 231, "500 K": 190, "700 K": 149}, "D3(BJ)_dispersion's_part_of_PBE0's_value_kJ_per_mol": 28.2}, "the_broken_bond_in_PBE0-D3(BJ)": {"ligand": "NMe2", "distances_Å": {"Ti–N": 1.899}, "bond_order": 0.95, "relaxed_force_constant_N_per_m": 314, "ligand's_intrinsic_charge_e": -0.33, "ligand's_Bader_charge_e": -0.52, "electronic_energy_to_part_the_unrelaxed_fragments_kJ_per_mol": 348, "their_relaxation_afterwards_kJ_per_mol": {"the rest": -44, "the ligand": -1}}, "ceilings_on_the_rate": {"method": "A rough ceiling, as no path was searched: the equilibrium constant, times the rate at which the two products would rejoin if every collision of hard spheres 5 Å across did so, and at most kT/h. A barrier to rejoining, a change of spin or the need to line up makes the real rate lower, perhaps by powers of ten. It's the forward rate alone, in the high-pressure limit, so a small molecule at a reactor's pressure can be far slower, and a surface far faster. The rates aren't checked against measurements, and an error of 10 kJ/mol changes one 8-fold at 300 °C. The methods share their entropies, whose error can be tenfold too, and isn't in the spread.", "200 °C": {"log10_of_the_rate_per_s": {"ωB97M-V": -11.8, "PBE0-D3(BJ)": -11.9, "r²SCAN-D4": -13.0, "ωB97M(2)": -14.1, "CCSD(T)": -15.0}, "spread_across_methods_in_powers_of_ten": 3.2, "in_ωB97M-V": {"set_by": "the products' parting", "ΔH_kJ_per_mol": 290, "log10_of_the_prefactor_of_exp(−ΔH/RT)_per_s": 20.2}}, "300 °C": {"log10_of_the_rate_per_s": {"ωB97M-V": -6.2, "PBE0-D3(BJ)": -6.3, "r²SCAN-D4": -7.2, "ωB97M(2)": -8.1, "CCSD(T)": -8.8}, "spread_across_methods_in_powers_of_ten": 2.7, "in_ωB97M-V": {"set_by": "the products' parting", "ΔH_kJ_per_mol": 289, "log10_of_the_prefactor_of_exp(−ΔH/RT)_per_s": 20.1}}, "400 °C": {"log10_of_the_rate_per_s": {"ωB97M-V": -2.3, "PBE0-D3(BJ)": -2.3, "r²SCAN-D4": -3.1, "ωB97M(2)": -3.9, "CCSD(T)": -4.5}, "spread_across_methods_in_powers_of_ten": 2.3, "in_ωB97M-V": {"set_by": "the products' parting", "ΔH_kJ_per_mol": 287, "log10_of_the_prefactor_of_exp(−ΔH/RT)_per_s": 20.0}}}, "species": [{"species": "Ti(NMe2)2(OiPr)2", "name": "bis(dimethylamido)diisopropoxotitanium", "formula": "C10H26N2O2Ti", "spin": "singlet", "starts_relaxed": {"by the learned potential": 48, "by DFT, until clearly higher": 2}, "in_PBE0-D3(BJ)": {"bonds_to_the_centre": [{"ligand": "NMe2", "count": 2, "distances_Å": {"Ti–N": 1.89}, "bond_order": 0.98, "relaxed_force_constant_N_per_m": 316, "ligand's_intrinsic_charge_e": -0.3}, {"ligand": "OiPr", "count": 2, "distances_Å": {"Ti–O": 1.797}, "bond_order": 0.98, "relaxed_force_constant_N_per_m": 348, "ligand's_intrinsic_charge_e": -0.37}], "angles_degrees": {"N–Ti–N": [107], "N–Ti–O": [107, 108, 111, 112], "O–Ti–O": [113]}, "centre's_charge_e": {"intrinsic": 1.4, "Bader": 2.21}, "dipole_moment_D": 0.43, "highest_filled_level_eV": -5.83, "orbital_gap_eV": 5.31, "zero_point_energy_kJ_per_mol": 943.9, "entropy_at_298_K_J_per_mol_K": 657, "strongest_harmonic_infrared_bands_[cm⁻¹,km/mol]": [[1034, 248], [1178, 278], [1208, 243], [2966, 341], [3001, 288]], "atoms_Å": "Ti 0.000 0.000 0.000; C -0.312 -2.204 -1.825; N 0.447 -1.015 -1.530; C 1.521 -0.785 -2.459; H -0.785 -2.143 -2.816; H -1.106 -2.351 -1.089; H 0.322 -3.102 -1.817; H 2.088 0.101 -2.172; H 2.214 -1.637 -2.492; H 1.144 -0.635 -3.481; C -2.092 1.294 -1.705; N -1.605 0.932 -0.401; C -2.471 1.383 0.658; H -1.428 0.914 -2.481; H -2.162 2.386 -1.824; H -3.097 0.886 -1.886; H -3.487 0.979 0.546; H -2.095 1.061 1.631; H -2.556 2.480 0.675; C 1.280 3.301 -0.778; C 1.690 2.502 0.445; C 1.057 3.042 1.714; O 1.351 1.152 0.277; H 1.585 4.345 -0.682; H 0.195 3.264 -0.898; H 1.740 2.889 -1.678; H 2.782 2.549 0.550; H 1.368 4.073 1.896; H -0.032 3.022 1.625; H 1.346 2.436 2.574; C 0.983 -0.827 3.425; C 0.217 -1.763 2.509; C 1.086 -2.899 2.001; O -0.321 -1.054 1.429; H 1.368 -1.362 4.295; H 1.824 -0.382 2.888; H 0.335 -0.021 3.775; H -0.626 -2.191 3.069; H 0.515 -3.546 1.333; H 1.938 -2.500 1.446; H 1.464 -3.502 2.829"}}, {"species": "Ti(NMe2)(OiPr)2", "name": "(dimethylamido)diisopropoxotitanium", "formula": "C8H20NO2Ti", "spin": "doublet", "⟨S²⟩_in_ωB97M-V": 0.753, "starts_relaxed": {"by the learned potential": 40, "by DFT, until clearly higher": 2}, "in_PBE0-D3(BJ)": {"bonds_to_the_centre": [{"ligand": "NMe2", "count": 1, "distances_Å": {"Ti–N": 1.904}, "bond_order": 0.98, "relaxed_force_constant_N_per_m": 310, "ligand's_intrinsic_charge_e": -0.35}, {"ligand": "OiPr", "count": 2, "distances_Å": {"Ti–O": 1.796}, "bond_order": 0.96, "relaxed_force_constant_N_per_m": 370, "ligand's_intrinsic_charge_e": -0.41}], "angles_degrees": {"N–Ti–O": [117], "O–Ti–O": [126]}, "centre's_charge_e": {"intrinsic": 1.18, "Bader": 1.84}, "centre's_intrinsic_spin_population": 1.09, "dipole_moment_D": 0.76, "highest_filled_level_eV": -4.92, "orbital_gap_eV": 4.17, "zero_point_energy_kJ_per_mol": 728.6, "entropy_at_298_K_J_per_mol_K": 578, "strongest_harmonic_infrared_bands_[cm⁻¹,km/mol]": [[1055, 264], [1200, 320], [1213, 195], [1228, 326], [2974, 252]], "atoms_Å": "Ti 0.000 0.000 0.000; C -2.822 0.850 -0.267; N -1.843 0.090 0.469; C -2.421 -0.593 1.599; H -2.360 1.356 -1.117; H -3.624 0.206 -0.654; H -3.295 1.615 0.365; H -3.206 -1.296 1.285; H -2.878 0.113 2.306; H -1.660 -1.161 2.138; C 2.712 1.460 -2.209; C 1.222 1.555 -2.475; C 0.755 2.994 -2.595; O 0.508 0.914 -1.460; H 3.019 0.417 -2.117; H 2.960 1.974 -1.277; H 3.284 1.919 -3.018; H 1.000 1.036 -3.417; H 1.264 3.500 -3.418; H -0.319 3.033 -2.777; H 0.968 3.536 -1.671; C 3.376 -1.500 0.766; C 2.134 -1.684 1.619; C 1.765 -3.147 1.779; O 1.059 -0.986 1.065; H 3.212 -1.919 -0.229; H 3.612 -0.440 0.658; H 4.236 -2.002 1.214; H 2.327 -1.261 2.615; H 2.574 -3.701 2.261; H 1.573 -3.594 0.801; H 0.865 -3.250 2.386"}}, {"species": "NMe2", "name": "dimethylaminyl radical", "formula": "C2H6N", "smiles": "C[N]C", "spin": "doublet", "⟨S²⟩_in_ωB97M-V": 0.754}], "notes_on_the_results": {"doubts": ["ωB97M-V's reaction energy is 29 kJ/mol below CCSD(T)'s 331 (both electronic), so the main value is unsure."]}, "run_times": ["search over shapes, conformers and spins, with the learned potential OrbMol-v2, 3 runs (9 to 41 atoms): 11 to 833 s each on 4 vCPUs (AMD EPYC).", "PBE0-D3(BJ) relaxations and vibrations, in the DFT code, 2 runs (32 to 41 atoms): 633 to 1,126 s each on 16 vCPUs (AMD EPYC).", "single points in four functionals, with PBE0's charges and bond orders, in the DFT code, 2 runs (32 to 41 atoms): 401 to 438 s each on 16 vCPUs (AMD EPYC).", "PBE0-D3(BJ) relaxations and vibrations, in the DFT code (9 atoms): 16 s on 4 vCPUs (AMD EPYC).", "single points in four functionals, with PBE0's charges and bond orders, in the DFT code (9 atoms): 31 s on 4 vCPUs (AMD EPYC).", "CCSD(T) in a triple-zeta basis, and MP2 in a quadruple-zeta one, in the DFT code, 2 runs (32 to 41 atoms): 128 to 214 s each on one H200.", "CCSD(T) in a triple-zeta basis, and MP2 in a quadruple-zeta one, in the DFT code (9 atoms): 28 s on 8 vCPUs (AMD EPYC).", "PBE0-D3(BJ) single points of the two unrelaxed fragments, in the DFT code (32 atoms): 38 s on 16 vCPUs (AMD EPYC)."]}